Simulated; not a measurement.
{"formula": "PaAs", "space_group": "Fm-3m", "property": "phonon-limited electrical resistivity", "method": {"name": "An attempt at harmonic phonons and their coupling to the electrons by linear response in r²SCAN, without spin–orbit coupling, and then at the Boltzmann equation, whose result our own script scales to the converged plasma energy", "program": "dft", "known_error": "In our tests it gave 0.35 to 1.6 times the measured resistivities of 37 compounds, and typically 0.85 times, but no crystal in those tests has f electrons among its bands. Those runs had passed the checks that this one failed."}, "notes": ["The DFT code relaxed the crystal again in r²SCAN, where its volume is the same. Linear response gave its harmonic phonons and their coupling to the electrons, on a mesh that stands for a supercell 12 Å wide. The electrons' smearing of 0.4 eV, with which the phonons were calculated, can hide a weak charge-density wave. For the sums over the Fermi surface, the phonons and their coupling were interpolated onto a much denser mesh.", "r²SCAN treats the f electrons of Pa as ordinary band electrons, which is wrong where they are nearly localised. Their repulsion, which is left out, makes them heavier and scatters the carriers, so the real resistivity may be several times higher. Spin–orbit coupling is left out, which may matter with Pa.", "The remaining notes are on the crystal's structure and ground state.", "Few compounds of Pa have been made, so a missing competing phase is likelier than usual.", "DFT can miss strong correlation in the 5f bands of protactinium, so the real states at the Fermi level may be quite different."], "caution": "Some of these results are doubtful; see the notes after them.", "structure": {"cell": {"a": 5.782}, "sites": [["Pa", "4a", 0, 0, 0], ["As", "4b", 0.5, 0.5, 0.5]], "relaxed_in": "r²SCAN", "starting_structure": "a calculated one from the Materials Project"}, "values": {"resistivity_300K_microohm_cm": null}, "ground_state": {"method": "r²SCAN", "program": "dft", "energy_above_hull_meV_per_atom": 0, "magnetic_order": "none"}, "notes_on_the_results": {"notes": ["No value is given. Its Fermi surface has features that are too fine for the mesh. There were 5 runs, in which the phonons' mesh, the k-points and the Fermi surface's mesh stood for supercells of the following widths. At 12, 37 and 98 Å, the Fermi surface wasn't well resolved, and λ was 0.093. At 12, 37 and 131 Å, the same happened. At 12, 37 and 172 Å, the Fermi surface wasn't well resolved, and λ was 0.092. At 12, 37 and 229 Å, the Fermi surface wasn't well resolved, and λ was 0.091. At 12, 37 and 303 Å, the same happened. No larger mesh was tried, by our limits on a calculation's memory and time.", "The run's numbers follow all the same. They may be far off.", "By the Boltzmann equation, phonons give a perfect crystal 12.3 μΩ cm at 300 K.", "Carriers, in r²SCAN: a plasma energy of 2.39 eV, 0.98 states per eV per atom at the Fermi level, and a root mean square speed of 0.23 × 10⁶ m/s.", "Scattering: λ = 0.09, and λ_tr = 0.12 with each collision counted by how much it turns the current. Half of λ_tr comes from phonons under 12.4 meV. The lifetime, by Drude's formula, is 69.9 fs.", "In μΩ cm, the resistivity is 1207 λ_tr over the square of the plasma energy in eV, times 0.97 for how fully 300 K excites the phonons, and times 0.51 for the rest: the current favours the states that scatter least, and the bands change within kT of the Fermi level. With only the temperature and the phonons' excitation changed, as in Ziman's formula, it rises by 0.351% per K at 300 K, and falls to 2.32 μΩ cm at 77 K, where that formula errs high. Half of the resistivity at 77 K comes from phonons under 11.7 meV.", "The mean free path, weighted by the current, is 25.9 nm. A square wire 8 nm wide along an edge of the cubic cell would have 26.9 μΩ cm, if its walls scatter every electron diffusely. Wires in other directions may differ: in our two tests on cubic metals, they gave up to 7% more in NiAl, and about twice as much in ReO₃.", "By Drude's formula, the resistivity is scaled from the plasma energy on the Fermi surface's mesh to the converged one. The mean free path isn't scaled, and its change with the mesh isn't given. With an eighth of the points on the mesh for the Fermi surface, the resistivity comes out within 1%, and the wire's differs by under 1%. The density of states on the mesh for the Fermi surface is 41% above the converged one, so λ is probably about as much too high. The figure that is given for the states at the Fermi level is the converged one, and not the mesh's. These numbers are from the run at 12, 37 and 303 Å. The phonons were calculated directly at none of the wavevectors that would double the primitive cell, so an instability there could be missed."]}, "run_times": {"this_property": ["r²SCAN single point (2 atoms, 6×6×6 k-mesh): 2 s on 4 vCPUs (Intel Xeon 6975P-C).", "r²SCAN relaxation, 2 runs (2 atoms): 5 s (12×12×12 k-mesh, 3 steps) and 14 s (16×16×16 k-mesh, 2 steps) on 4 vCPUs (Intel Xeon).", "r²SCAN DFPT electron–phonon coupling with its ground state, Boltzmann resistivity and Eliashberg equations, 3 runs (2 atoms, 9×9×9 k-mesh, 3×3×3 q-mesh): from 3.3 min (42×42×42 fine k- and q-mesh) to 4.2 min (32×32×32 fine k- and q-mesh) on 16 vCPUs (AMD EPYC), summing to 11 min.", "r²SCAN DFPT electron–phonon coupling with its ground state, Boltzmann resistivity and Eliashberg equations, 2 runs (2 atoms, 9×9×9 k-mesh, 3×3×3 q-mesh): 3.0 min (56×56×56 fine k- and q-mesh) and 11 min (74×74×74 fine k- and q-mesh) on 60 vCPUs.", "Together these used 17 vCPU-hours."]}}